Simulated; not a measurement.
{"formula": "ZnIn2SnAs4", "space_group": "I-42m", "property": "vacancy", "of": {"defect": "Zn vacancy", "charge": 0}, "method": {"name": "r²SCAN+rVV10 supercell, relaxed in a fixed cell", "program": "dft", "known_error": "In 25 pure metals the vacancy's energy was 0.3 eV from the measured one on average and up to 1.1 eV off, and five vacancies other than O's in compounds with a gap were 0.2 to 1.1 eV too low; no alloy or metallic compound was checked, and of magnetic compounds only two oxides, whose O vacancies were 0.3 and 0.9 eV too high."}, "notes": ["It is in a supercell of 64 atoms that repeats every 11.9 Å.", "In the compound the chemical potential of Zn is at most its element's, and wherever it is lower, the vacancy costs less by as much.", "This functional tends to spread holes that may really be localised, with a distortion and a deep level, and no starting structure was made to localise a single one.", "Only the neutral defect was calculated, though in a crystal with a gap a charged one may cost less.", "The values leave out spin–orbit coupling.", "The remaining notes are on the crystal's structure and ground state.", "The ground state's two gaps alone don't show whether spin–orbit coupling has inverted the bands.", "With spin–orbit coupling a gap in r²SCAN+rVV10 is usually too narrow, unless the bands are inverted, so it needn't be nearer the real one than the gap without."], "caution": "Some of these results are doubtful; see the notes after them.", "structure": {"cell": {"a": 5.955, "c": 11.964}, "sites": [["Zn", "2a", 0, 0, 0], ["In", "4d", 0, 0.5, 0.25], ["Sn", "2b", 0, 0, 0.5], ["As", "8i", 0.2389, 0.2389, 0.1193]], "relaxed_in": "r²SCAN+rVV10", "starting_structure": "a calculated one from the Materials Project"}, "values": {"formation_energy_with_its_atom_put_in_its_element_eV": 2.36, "the_same_with_no_atom_moved_eV": 2.82, "element_as": "hcp Zn (space group P6_3/mmc)", "change_of_net_moment_muB": 0.0}, "ground_state": {"method": "r²SCAN+rVV10", "program": "dft", "energy_above_hull_meV_per_atom": 6, "magnetic_order": "none"}, "notes_on_the_results": {"notes": ["Relaxing moves the nearest atoms: 4 As by 0.24 Å inwards.", "The crystal's gap in r²SCAN+rVV10 is 0.21 eV, and the vacancy leaves 2.0 holes in the valence band or near it. Electrons or holes crowd the band of so small a cell, and an estimate of that, 0.19 eV, has been taken off the energy. Even so, the vacancy's energy can lie 0.5 eV from a lone one's.", "A learned potential (PET-OMat) gave DFT its first guess, and found no other low minimum by pushing the atoms around this vacancy. Two further starting structures for DFT had a new bond between two of the vacancy's anions. Those gave no clearly lower form.", "The remaining notes are on the crystal's structure and ground state.", "In r²SCAN+rVV10, a gap as narrow as this crystal's is often half the real one, or less."]}, "run_times": {"this_property": ["The learned potential PET-OMat, relaxations of a supercell with a vacancy (63 atoms, 1 defect position): 19 s on 16 vCPUs (AMD EPYC).", "r²SCAN+rVV10 relaxation in a fixed cell, 3 runs (9 k-points): from 99 s (64 atoms, 5 steps) to 4.4 min (63 atoms, 7 steps) on 4 vCPUs (Intel Xeon 6975P-C), summing to 8.1 min.", "r²SCAN+rVV10 relaxation in a fixed cell (63 atoms, 9 k-points, 9 steps): 7 s on one H100 GPU.", "r²SCAN+rVV10 single point, 6 runs: from 8 s (8 atoms, 72 k-points) to 7.5 min (63 atoms, 32 k-points) on 4 vCPUs, summing to 19 min.", "r²SCAN+rVV10 single point, 2 runs (63 atoms, 9 k-points, spin-polarised): 40 to 81 s each on 16 vCPUs (AMD EPYC).", "r²SCAN+rVV10 single point (63 atoms, 9 k-points, spin-polarised): 5 s on one H100 GPU.", "Together these used 2.5 vCPU-hours and 12 s of an H100.", "Its runs, timed or not, include those on the perfect crystal, but not any shared ones behind its element's energy."]}}